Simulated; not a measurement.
{"formula": "RbBa2IO6", "space_group": "R-3", "property": "relaxed structure and formation energy", "method": {"name": "r²SCAN", "program": "dft", "known_error": "On oxides and halides in our tests, it missed measured formation enthalpies by 0.07 eV per atom and volumes by 1% on average. Its competing phases and elements may have used any of our builds. Put on one zero, their energies agreed within 0.13 meV per atom in nine of ten, but about one magnetic run in fifty ended in another state."}, "notes": ["A learned potential took the relaxation's first steps, and DFT finished it. No distortion of lower symmetry was looked for, except any that an order of spins or orbitals brings, so the crystal may be unstable against one.", "The values with spin–orbit coupling rest on a further run, with no atom moved. All the others leave it out.", "The hull is built from a list of measured and predicted phases of these elements, in the same method. Most of those were relaxed by a learned potential and then loosely by DFT, which in a few left the potential's cell as it was.", "The formation energy is relative to bcc Rb, bcc Ba, solid I₂ and O₂ molecules.", "The gap in r²SCAN is typically 20 to 30% too narrow, by our tests."], "structure": {"cell": {"a": 6.394, "c": 14.634}, "sites": [["Rb", "3a", 0, 0, 0], ["Ba", "6c", 0, 0, 0.2565], ["I", "3b", 0, 0, 0.5], ["O", "18f", 0.0444, 0.2598, 0.5748]], "relaxed_in": "r²SCAN", "before_relaxation": {"source": "a calculated one from the Alexandria database", "space_group": "R-3", "cell": {"a": 6.479, "c": 14.848}, "sites": [["Rb", "3a", 0, 0, 0], ["Ba", "6c", 0, 0, 0.2586], ["I", "3b", 0, 0, 0.5], ["O", "18f", 0.0414, 0.2586, 0.575]]}}, "values": {"formation_energy_eV_per_atom": -1.888, "energy_above_hull_meV_per_atom": 27, "cohesive_energy_eV_per_atom": 4.2, "band_gap_eV": 3.54, "gap_is_direct": false, "least_direct_gap_eV": 3.88, "density_g_per_cm3": 5.61, "volume_Å3_per_atom": 17.27, "magnetic_order": "none", "formation_energy_with_spin_orbit_eV_per_atom": -1.879, "band_gap_with_spin_orbit_eV": 3.55, "least_direct_gap_with_spin_orbit_eV": 3.89, "dimensions_of_bonding": 3, "is_polar": false, "nearest_neighbours_Å": {"I–O": 1.89, "Rb–O": 2.68, "Ba–O": 2.69}, "neighbours": {"Rb": "6 O at 2.68 Å [RbO₆ octahedron, angles 83 to 97°]", "Ba": "9 O (3 at 2.69, 3 at 2.91 and 3 at 3.34 Å) [3 more O at 3.77 Å]", "I": "6 O at 1.89 Å [IO₆ octahedron]", "O": "1 I at 1.89 Å, 1 Rb at 2.68 Å and 3 Ba (1 at 2.69, 1 at 2.91 and 1 at 3.34 Å)"}, "shortest_distances_of_other_pairs_Å": {"Ba–I": 3.56, "Rb–Ba": 3.75}, "lowest_mixture_of_other_formulas": [{"formula": "Ba5I2O12", "space_group": "Pnma", "share_of_atoms": 0.76, "formation_energy_eV_per_atom": -2.07, "structure_is_from": "the Materials Project"}, {"formula": "Rb5IO6", "space_group": "C2/m", "share_of_atoms": 0.24, "formation_energy_eV_per_atom": -1.295, "structure_is_by_analogy": true}], "energy_above_that_mixture_meV_per_atom": -3}, "notes_on_the_results": {"notes": ["Through its 9 O, Ba shares a face with 1 I, edges with 6 Ba and 3 I, and corners with 6 Ba. Through its 6 O, I shares faces with 2 Ba, and edges with 6 Ba. That count leaves out Rb.", "The crystal lies 27 meV per atom above another structure of this formula, one from our own calculations in space group P2_1/m. That structure has a formation energy of −1.914 eV per atom and 17.1 Å³ per atom, and is listed with 20 atoms in its primitive cell. On its own mesh of k-points, that structure's gap is 3.7 eV in r²SCAN.", "The relaxed crystal is itself among the listed phases, one from Alexandria.", "No moments survive from a start with parallel spins.", "The band gap is indirect, from the zone-boundary point k = (0.5, 0, 0.5) to Γ. The least direct gap lies at Γ. Here k is in the reciprocal axes of the conventional cell."]}, "run_times": {"relaxation_and_ground_state": ["The learned potential PET-MAD, first guess at the structure, which DFT may not use (10 atoms): 11 s on 4 vCPUs (AMD EPYC).", "r²SCAN single point, 2 runs (10 atoms): 4 s (50 k-points) and 18 s (4×4×4 k-mesh, spin-polarised) on 4 vCPUs (Intel Xeon).", "r²SCAN single point (10 atoms, 6×6×6 k-mesh): 5 s on 16 vCPUs (AMD EPYC).", "r²SCAN relaxation (10 atoms, 4×4×4 k-mesh, 5 steps): 11 s on 4 vCPUs (Intel Xeon 6975P-C).", "r²SCAN single point with band energies, 3 runs (10 atoms, 4×4×4 k-mesh): from 11 s (bands at 15 k-points) to 16 s (bands at 80 k-points) on 4 vCPUs (Intel Xeon), summing to 40 s.", "r²SCAN+SOC single point with band energies (10 atoms, 50 k-points, bands at 10 k-points): 14 s on 4 vCPUs (Intel Xeon 6975P-C).", "Together these used 7.9 vCPU-minutes."]}}